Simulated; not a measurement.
{"series": "Guests put into the same voids of amorphous Ti₃₇Al₂₇C₃₆, in which only the guest changes", "guest": "B", "host": "amorphous Ti₃₇Al₂₇C₃₆", "what": "One extra B atom, put in turn into each cell's roomiest void and the roomiest that lies 4.5 Å or more from that, and the lowest way that was found out of the place in which it comes to rest. That can be the site of a host atom, which it has pushed away. These are single hops, often uphill or with neighbours moving too, and not a path across the film.", "method": "Plane-wave PAW DFT in our DFT code, in neutral cells at the host's own lattice, with a Gaussian smearing of 0.1 eV and no vibrational terms. r²SCAN relaxed the atoms to about 0.025 eV/Å, and ran climbing-image elastic bands to 0.06, at the one k-point (¼, ¼, ¼) and without the program's default test that a top has only one unstable direction. Its energies are single points with a search for lower electronic states, on a shifted 2×2×2 mesh, with a smooth cutoff centred on 510 eV, and are extrapolated to no smearing. PBEsol and RPBE have the same structures, scaled to the host's volume in that functional, with no relaxation or search of their own, so a very low barrier can come out negative. They start from r²SCAN's state, or for a foreign guest from V to Ni afresh, with a moment on it.", "search": "The learned potential PET-MAD-S 1.6 let the guest fall, up to six times, to any lower state that it found within 2 Å or behind a barrier under 0.3 eV. It then pulled it in up to 16 directions until it rested in a well 2 Å or more away, and relaxed up to six of those paths. r²SCAN ran up to four of the lowest. From r²SCAN's start, another learned potential then made bands to up to 32 points around the guest, and r²SCAN ran up to three of the lowest. Where r²SCAN met a lower start, both searches proposed again from there, for up to six rounds in all. r²SCAN's lowest band from the last start that moves the guest 1.8 Å or more is given, with any that ends in a well preferred.", "definitions": "The solution energy is the cell's with the guest, less the host's and that of an atom of the guest's element. Where the host relaxed to a lower state once the guest was taken out, that state is the reference (host_settled_by_eV). The barrier is the path's top over its start, and the top over the element is the sum of those two. Any settling of the glass along the path counts in its top and end. An element's reference is its crystal, relaxed in each functional: α-rhombohedral B. A rate is (kT/h) exp(−barrier/kT), with that prefactor assumed, for a guest that is already at the start. It ignores the hop back, and so is no rate of diffusion. Neighbours lie within 0.45 Å of the sum of the two covalent radii. Charges and volumes are Bader's, and are null where the program warned of unstable basins at or beside the guest, and for Be, whose charges proved erratic. Moments are Hirshfeld's, and in a host that is otherwise no magnet a small one on the cell alone may be an artefact. atoms_near lists those within 3.6 Å of the guest, by their x, y and z from it in Å. band is at the one k-point, and gives each image's distance of the guest from its start in Å, and its energy in eV. Of the other bands, an unfinished one was usually stopped as too high, so its top is no saddle, and one to no well ends under 0.05 eV below its top. band's_warnings are the program's own codes. estimated_change_at_a_relaxed_volume_eV comes from the pressures and the bulk modulus, and isn't included in any value.", "lab_check": "This missed its check. It rests on three loose measurements of Cu's activation energy, with a mark of 25% on average. The last probably includes the energy of solution, and our mean top over the element is 58% under it. We found no value that we could use for amorphous Ta–N, Ta–Si–N, Ti–Si–N, W–N or a carbide. In 32 scored cases in metallic glasses the same barrier was on average 53% off, and too low in all. So these single hops' barriers and rates shouldn't be taken for those of long-range diffusion. No solution energy was checked.", "known_errors": "Sites differ, so in nitrides and carbides a case's mean solution energy has a standard error of about 0.24 eV (34% of its typical size), and its mean barrier one of 0.23 eV (18%). In other hosts those are 0.16 eV (26%) and 0.18 eV (16%). A missed path leaves a barrier too high, and a missed site leaves a solution energy too high and usually its barrier too low. A settling of the glass that no run exposed counts as binding, and leaves a solution energy too low. The later rounds of the search lowered the first round's top by over 0.1 eV in 161 of 791 voids. In 5% of hops the motion across the top is chiefly the host's, so the barrier of the guest's own step may differ. In 15 cases, a search twice as hard from another seed moved 90 solution energies by a mean of 0.24 eV (31% of their mean size): 22 down and 14 up by over 0.1 eV, and at worst by 2.0. It moved 88 barriers by a mean of 0.29 eV (22% of their mean size): 22 down and 24 up by over 0.1 eV, and at worst by 2.5. It moved those 15 cases' mean barriers by a mean of 0.16 eV (12% of their mean size). Going from the one k-point to the mesh moved 1309 barriers of voids and vacancies by a mean of 0.05 eV (5% of their mean size), and a 3×3×3 mesh then moved 16 voids' barriers by a mean of 0.02 eV (1% of their mean size). VASP's r²SCAN, on the same structures, differed from 23 barriers by a mean of 0.005 eV (0.5% of their mean size). The test of a top's order left 13 voids' barriers unchanged, 12 of them in metallic glasses. Three more, in trial cells of nitrides, gave no comparison, as the repeat found a lower start. No larger cell was tried.", "the_host": {"cells": "3 periodic cells with no surface, chosen from four or five for a low energy and no strong Bragg peak, though so small a cell can be partly ordered or demixed. Learned potentials quenched them from the melt (NEP89, under 1 GPa, at about 8 and 10 K/ps; PET-MAD-S 1.6 at about 200 K/ps). The learned PET-MAD-S 1.6 annealed each briefly and kept whichever of 550 or more local disturbances, swaps of unlike atoms among them, lowered it, and r²SCAN relaxed it to about zero stress. Such a glass can still settle further, and a deposited film can be more porous, less pure or crystalline.", "atoms_in_a_cell": {"Al": 30, "C": 40, "Ti": 40}, "in_r²SCAN_without_spin": {"density_g_cm3": 3.9, "one_cell's_rough_bulk_modulus_GPa": 140, "states_at_the_Fermi_level_per_eV_and_atom": 0.38}}, "over_the_voids": {"solution_energy_eV": {"count": 6, "mean": {"r²SCAN": 0.02, "PBEsol": -0.08, "RPBE": 0.05}, "r²SCAN's_range": [-0.82, 0.61], "r²SCAN's_standard_error": 0.2, "methods'_agreement_beyond_0.05_eV": {"on_each_member's_sign": {"agree": 4, "disagree": 1, "too_close_to_tell": 1}, "on_each_pair's_order": {"agree": 14, "disagree": 0, "too_close_to_tell": 1}}}, "barrier_eV": {"count": 6, "mean": {"r²SCAN": 1.17, "PBEsol": 1.2, "RPBE": 1.09}, "r²SCAN's_range": [0.67, 1.62], "r²SCAN's_standard_error": 0.15, "methods'_agreement_beyond_0.05_eV": {"on_each_member's_sign": {"agree": 6, "disagree": 0}, "on_each_pair's_order": {"agree": 13, "disagree": 0, "too_close_to_tell": 2}}}, "top_over_the_element_eV": {"count": 6, "mean": {"r²SCAN": 1.19, "PBEsol": 1.11, "RPBE": 1.15}, "r²SCAN's_range": [0.6, 1.57], "r²SCAN's_standard_error": 0.17, "methods'_agreement_beyond_0.05_eV": {"on_each_member's_sign": {"agree": 6, "disagree": 0}, "on_each_pair's_order": {"agree": 12, "disagree": 2, "too_close_to_tell": 1}}}}, "voids": [{"cell": 1, "doubts": ["Some of these results are doubtful; see the notes after them."], "solution_energy_eV": {"r²SCAN": -0.82, "PBEsol": -0.89, "RPBE": -0.72}, "barrier_eV": {"r²SCAN": 1.42, "PBEsol": 1.34, "RPBE": 1.26}, "top_over_the_element_eV": {"r²SCAN": 0.6, "PBEsol": 0.45, "RPBE": 0.54}, "end_over_start_eV": {"r²SCAN": 1.19, "PBEsol": 1.02, "RPBE": 1.03}, "log10_of_the_hop's_rate_per_s": {"100 °C": {"r²SCAN": -6.2, "PBEsol": -5.2, "RPBE": -4.2, "spread": 2.0}, "400 °C": {"r²SCAN": 2.5, "PBEsol": 3.1, "RPBE": 3.7, "spread": 1.2}}, "host_settled_by_eV": {"r²SCAN": 0.81}, "in_r²SCAN": {"start's_distance_from_the_void_Å": 2.1, "at_the_start": {"neighbours": {"Al": {"count": 2, "shortest_Å": 2.13, "mean_Å": 2.2}, "C": {"count": 1, "shortest_Å": 1.53, "mean_Å": 1.53}, "Ti": {"count": 5, "shortest_Å": 2.34, "mean_Å": 2.45}}, "charge_e": null, "moment_μB": 0.0, "cell's_moment_μB": 0.5, "atoms_near": "C 0.63 -0.47 1.31; Al -0.98 -0.75 -1.73; Al 0.02 1.97 -1.11; Ti 1.91 1.26 0.50; Ti -0.53 1.56 1.72; Ti -0.78 -2.26 0.54; Ti 1.73 -1.84 -0.12; Ti -2.54 0.47 0.01; Ti 1.92 0.32 -2.22; C -0.20 -2.58 -1.43; C 0.54 3.00 0.60; Al -0.82 -0.97 3.07; C -2.52 1.89 1.43; Ti 1.87 -0.45 2.91"}, "host_atoms_displaced_over_1_Å_at_the_start": {"Al": 1, "C": 2, "Ti": 2}, "rise_in_the_cell's_pressure_on_insertion_GPa": 0.39, "estimated_change_at_a_relaxed_volume_eV": {"solution_energy": 0.01, "barrier": 0.0}, "at_the_top": {"neighbours": {"Al": {"count": 2, "shortest_Å": 2.15, "mean_Å": 2.21}, "C": {"count": 1, "shortest_Å": 1.57, "mean_Å": 1.57}, "Ti": {"count": 4, "shortest_Å": 2.19, "mean_Å": 2.35}}, "charge_e": -1.3, "volume_Å³": 13.7, "moment_μB": 0.0, "cell's_moment_μB": 0.6, "atoms_near": "C 1.43 0.21 -0.61; Al 0.44 -0.31 2.08; Ti 0.57 -1.83 -1.06; Al -1.57 1.16 1.15; Ti -1.34 1.12 -1.50; Ti 0.74 2.19 0.21; Ti -1.89 -1.60 0.72; C -1.21 2.62 -0.16; Al 0.93 0.27 -2.88; Al -2.06 -1.32 -2.30; Ti 3.21 0.09 1.43; Al 1.72 -2.79 1.29; Ti 3.02 1.58 -1.07"}, "moving_most_across_the_top": "Al, 2.1 Å from the guest", "at_the_end": {"neighbours": {"Al": {"count": 2, "shortest_Å": 2.11, "mean_Å": 2.23}, "C": {"count": 1, "shortest_Å": 1.56, "mean_Å": 1.56}, "Ti": {"count": 5, "shortest_Å": 2.23, "mean_Å": 2.43}}, "charge_e": null, "moment_μB": 0.0, "cell's_moment_μB": 0.6}, "jump_Å": 2.32, "neighbours_left_behind": 4, "other_atoms_that_moved_over_1_Å": [], "band": [[0.0, 0.0], [0.4, 0.27], [0.9, 0.59], [1.4, 0.87], [1.9, 1.17], [2.2, 1.45], [2.3, 1.42], [2.3, 1.38], [2.3, 1.32]], "other_bands'_tops_eV": ["1.52", "1.69 (unfinished)", "1.69 (unfinished)", "1.96 (unfinished)", "1.97 (unfinished)", "2.05 (unfinished)"], "moved_with_spin": false, "rise_in_the_cell's_pressure_from_start_to_top_GPa": 0.05}, "notes_on_the_results": {"doubts": ["The host settled by 0.8 eV around this guest, so its cell is no longer quite the one that other guests met."]}}, {"cell": 1, "doubts": ["Some of these results are doubtful; see the notes after them."], "solution_energy_eV": {"r²SCAN": 0.43, "PBEsol": 0.28, "RPBE": 0.38}, "barrier_eV": {"r²SCAN": 0.92, "PBEsol": 1.03, "RPBE": 0.9}, "top_over_the_element_eV": {"r²SCAN": 1.35, "PBEsol": 1.31, "RPBE": 1.28}, "end_over_start_eV": {"r²SCAN": 0.17, "PBEsol": 0.21, "RPBE": 0.18}, "log10_of_the_hop's_rate_per_s": {"100 °C": {"r²SCAN": 0.5, "PBEsol": -1.0, "RPBE": 0.8, "spread": 1.8}, "400 °C": {"r²SCAN": 6.3, "PBEsol": 5.5, "RPBE": 6.4, "spread": 0.9}}, "host_settled_by_eV": {"r²SCAN": 0.81}, "in_r²SCAN": {"start's_distance_from_the_void_Å": 0.6, "at_the_start": {"neighbours": {"Al": {"count": 2, "shortest_Å": 2.16, "mean_Å": 2.22}, "C": {"count": 2, "shortest_Å": 1.53, "mean_Å": 1.57}, "Ti": {"count": 4, "shortest_Å": 2.19, "mean_Å": 2.38}}, "charge_e": 0.14, "volume_Å³": 7.7, "moment_μB": 0.0, "atoms_near": "C 0.48 -1.45 -0.10; C 0.39 1.13 1.07; Al -1.98 0.74 -0.49; Ti -1.05 -0.49 1.86; Ti 0.51 1.96 -1.04; Al 0.27 -0.68 -2.16; Ti 2.01 -0.47 1.23; C 1.76 1.74 0.97; Ti -1.54 -2.10 -0.55; C -1.75 -0.63 -2.00; C -1.45 2.47 -1.32; Al 2.21 -2.01 -1.12; C 0.98 1.06 -2.85; C -2.59 -1.78 1.15; Ti -1.25 2.80 1.46; Al 0.81 -3.25 0.72; Al 3.03 1.56 -0.49; C 3.42 -0.56 -0.38; Ti 1.02 1.47 3.10"}, "host_atoms_displaced_over_1_Å_at_the_start": {"Al": 1, "C": 2, "Ti": 2}, "rise_in_the_cell's_pressure_on_insertion_GPa": 0.79, "estimated_change_at_a_relaxed_volume_eV": {"solution_energy": 0.01, "barrier": -0.01}, "at_the_top": {"neighbours": {"Al": {"count": 1, "shortest_Å": 2.24, "mean_Å": 2.24}, "C": {"count": 1, "shortest_Å": 1.49, "mean_Å": 1.49}, "Ti": {"count": 4, "shortest_Å": 2.07, "mean_Å": 2.43}}, "charge_e": -0.36, "volume_Å³": 11.7, "moment_μB": 0.0, "atoms_near": "C 0.81 1.23 -0.18; Ti -0.71 -1.76 0.84; C 0.61 -1.77 -1.08; Al -1.58 0.24 -1.56; Ti 2.25 -0.92 0.13; Ti 1.29 0.99 1.92; C 2.24 1.32 -0.12; Ti -0.92 2.50 0.27; Ti 0.91 1.68 -2.20; Al -1.64 0.90 2.58; Ti -3.26 -0.04 0.65; C -1.10 1.97 -2.47; C -2.20 -0.92 2.36; Al 0.57 -1.22 -3.13; C -2.36 -2.50 0.01; C 0.68 2.99 1.68; C -1.41 -1.12 -3.00; Ti -1.30 -2.77 -1.72"}, "moving_most_across_the_top": "the guest", "at_the_end": {"neighbours": {"Al": {"count": 1, "shortest_Å": 2.19, "mean_Å": 2.19}, "C": {"count": 2, "shortest_Å": 1.55, "mean_Å": 1.6}, "Ti": {"count": 4, "shortest_Å": 2.14, "mean_Å": 2.44}}, "charge_e": 0.09, "volume_Å³": 9.1, "moment_μB": 0.0}, "jump_Å": 3.32, "neighbours_left_behind": 6, "other_atoms_that_moved_over_1_Å": [], "band": [[0.0, 0.0], [0.2, 0.26], [0.7, 0.59], [1.2, 0.87], [1.8, 0.51], [2.1, 0.45], [2.0, 0.39], [2.0, 0.53], [2.5, 0.72], [2.9, 0.45], [3.3, 0.2]], "other_bands'_tops_eV": ["0.87", "0.87", "1.22 (unfinished)", "1.22 (unfinished)", "1.23 (unfinished)", "1.39 (unfinished)"], "moved_with_spin": false, "rise_in_the_cell's_pressure_from_start_to_top_GPa": 0.3}, "notes_on_the_results": {"doubts": ["The host settled by 0.8 eV around this guest, so its cell is no longer quite the one that other guests met."]}}, {"cell": 2, "solution_energy_eV": {"r²SCAN": 0.04, "PBEsol": -0.03, "RPBE": 0.14}, "barrier_eV": {"r²SCAN": 0.67, "PBEsol": 0.68, "RPBE": 0.55}, "top_over_the_element_eV": {"r²SCAN": 0.71, "PBEsol": 0.64, "RPBE": 0.69}, "end_over_start_eV": {"r²SCAN": 0.35, "PBEsol": 0.31, "RPBE": 0.22}, "log10_of_the_hop's_rate_per_s": {"100 °C": {"r²SCAN": 3.8, "PBEsol": 3.7, "RPBE": 5.5, "spread": 1.8}, "400 °C": {"r²SCAN": 8.1, "PBEsol": 8.1, "RPBE": 9.0, "spread": 0.9}}, "in_r²SCAN": {"start's_distance_from_the_void_Å": 0.3, "at_the_start": {"neighbours": {"Al": {"count": 4, "shortest_Å": 2.23, "mean_Å": 2.27}, "Ti": {"count": 3, "shortest_Å": 2.52, "mean_Å": 2.57}}, "charge_e": null, "moment_μB": 0.0, "atoms_near": "Al -1.87 1.10 -0.51; Al 0.16 -1.75 1.46; Al 0.26 -1.84 -1.33; Al -0.77 0.66 2.05; Ti 1.94 0.44 1.54; Ti 1.73 0.35 -1.84; Ti 0.61 2.56 0.35; Al -2.17 -1.54 -0.29; C 2.39 1.58 -0.26; Al 2.61 -1.89 -0.04; Al -0.47 2.53 -2.24"}, "host_atoms_displaced_over_1_Å_at_the_start": {}, "rise_in_the_cell's_pressure_on_insertion_GPa": -0.22, "estimated_change_at_a_relaxed_volume_eV": {"solution_energy": 0.0, "barrier": -0.02}, "at_the_top": {"neighbours": {"Al": {"count": 3, "shortest_Å": 2.21, "mean_Å": 2.33}, "C": {"count": 1, "shortest_Å": 1.56, "mean_Å": 1.56}, "Ti": {"count": 3, "shortest_Å": 2.15, "mean_Å": 2.32}}, "charge_e": null, "moment_μB": 0.0, "atoms_near": "C 0.40 1.50 -0.05; Ti 0.08 0.49 -2.10; Ti 0.40 0.62 2.04; C 1.72 -0.72 -1.17; Al 0.92 -1.99 0.23; Al -1.48 -1.32 -1.14; Al -1.37 -1.37 1.54; Ti 2.51 0.85 -0.01; Ti -1.07 2.77 0.80; Al -2.38 0.86 2.51"}, "moving_most_across_the_top": "the guest", "at_the_end": {"neighbours": {"Al": {"count": 2, "shortest_Å": 2.27, "mean_Å": 2.35}, "C": {"count": 2, "shortest_Å": 1.59, "mean_Å": 1.61}, "Ti": {"count": 3, "shortest_Å": 2.13, "mean_Å": 2.26}}, "charge_e": null, "moment_μB": 0.0}, "jump_Å": 2.12, "neighbours_left_behind": 4, "other_atoms_that_moved_over_1_Å": [], "band": [[0.0, 0.0], [0.3, 0.16], [0.7, 0.36], [0.9, 0.29], [1.2, 0.35], [1.7, 0.59], [2.1, 0.3]], "other_bands'_tops_eV": ["0.59", "1.10", "1.01 (unfinished)", "1.04 (unfinished)", "1.17 (unfinished)"], "moved_with_spin": false, "rise_in_the_cell's_pressure_from_start_to_top_GPa": 0.96}}, {"cell": 2, "solution_energy_eV": {"r²SCAN": -0.21, "PBEsol": -0.31, "RPBE": -0.15}, "barrier_eV": {"r²SCAN": 1.62, "PBEsol": 1.75, "RPBE": 1.56}, "top_over_the_element_eV": {"r²SCAN": 1.41, "PBEsol": 1.44, "RPBE": 1.4}, "end_over_start_eV": {"r²SCAN": 1.17, "PBEsol": 1.41, "RPBE": 1.12}, "log10_of_the_hop's_rate_per_s": {"100 °C": {"r²SCAN": -9.0, "PBEsol": -10.8, "RPBE": -8.2, "spread": 2.6}, "400 °C": {"r²SCAN": 1.0, "PBEsol": 0.0, "RPBE": 1.5, "spread": 1.5}}, "in_r²SCAN": {"start's_distance_from_the_void_Å": 0.2, "at_the_start": {"neighbours": {"Al": {"count": 2, "shortest_Å": 2.26, "mean_Å": 2.35}, "C": {"count": 1, "shortest_Å": 1.6, "mean_Å": 1.6}, "Ti": {"count": 5, "shortest_Å": 2.37, "mean_Å": 2.43}}, "charge_e": null, "moment_μB": 0.0, "atoms_near": "C 0.66 -1.43 0.28; Al 0.68 1.84 1.12; Ti 0.89 -1.10 -1.90; Ti -1.86 0.94 1.24; Ti -1.66 0.47 -1.71; Al 0.70 1.68 -1.63; Ti -1.52 -1.91 0.19; Ti 0.40 -0.86 2.31; C 0.73 -2.68 -0.48; C -1.17 -1.75 -2.16; C -1.82 -0.98 2.19; C -3.01 0.08 -0.29; Al 2.99 0.62 -0.80; C -0.98 3.07 1.20; Ti 2.65 -2.09 0.84; C -1.00 2.66 -2.05"}, "host_atoms_displaced_over_1_Å_at_the_start": {}, "rise_in_the_cell's_pressure_on_insertion_GPa": 0.07, "estimated_change_at_a_relaxed_volume_eV": {"solution_energy": 0.0, "barrier": -0.01}, "at_the_top": {"neighbours": {"Al": {"count": 3, "shortest_Å": 2.1, "mean_Å": 2.25}, "Ti": {"count": 3, "shortest_Å": 2.36, "mean_Å": 2.57}}, "charge_e": null, "moment_μB": 0.0, "atoms_near": "Al 1.21 0.89 -1.46; Al 0.60 0.44 2.08; Ti 0.46 -2.21 0.69; Al -1.55 1.64 0.92; Ti -1.22 -1.13 -1.83; C -1.69 -2.16 0.30; Al -1.47 1.64 -1.73; Ti 2.81 -0.50 0.35; Ti -1.78 -1.05 2.06; C 0.25 -1.45 2.63; C -1.12 -2.94 -0.73; Al 2.38 2.14 0.79; Al 0.20 3.29 -0.53; Al 1.99 -1.89 -1.93; C 2.53 0.66 2.17"}, "moving_most_across_the_top": "the guest", "at_the_end": {"neighbours": {"Al": {"count": 3, "shortest_Å": 2.02, "mean_Å": 2.19}, "Ti": {"count": 3, "shortest_Å": 2.16, "mean_Å": 2.3}}, "charge_e": null, "moment_μB": 0.0}, "jump_Å": 2.87, "neighbours_left_behind": 6, "other_atoms_that_moved_over_1_Å": ["Al 1.7"], "band": [[0.0, 0.0], [0.4, 0.37], [1.1, 1.01], [1.6, 1.5], [2.2, 1.74], [2.7, 1.39], [3.0, 1.21], [2.8, 1.37], [2.9, 1.25]], "band's_warnings": ["neb_end_point"], "other_bands'_tops_eV": ["1.74", "2.13", "1.91 (unfinished)", "1.91 (unfinished)", "2.21 (unfinished)"], "moved_with_spin": false, "rise_in_the_cell's_pressure_from_start_to_top_GPa": 0.28}}, {"cell": 3, "solution_energy_eV": {"r²SCAN": 0.61, "PBEsol": 0.58, "RPBE": 0.64}, "barrier_eV": {"r²SCAN": 0.96, "PBEsol": 0.79, "RPBE": 0.89}, "top_over_the_element_eV": {"r²SCAN": 1.57, "PBEsol": 1.37, "RPBE": 1.53}, "end_over_start_eV": {"r²SCAN": -0.1, "PBEsol": -0.31, "RPBE": -0.18}, "log10_of_the_hop's_rate_per_s": {"100 °C": {"r²SCAN": -0.1, "PBEsol": 2.2, "RPBE": 0.9, "spread": 2.3}, "400 °C": {"r²SCAN": 5.9, "PBEsol": 7.2, "RPBE": 6.5, "spread": 1.3}}, "in_r²SCAN": {"start's_distance_from_the_void_Å": 1.0, "at_the_start": {"neighbours": {"Al": {"count": 3, "shortest_Å": 2.13, "mean_Å": 2.27}, "C": {"count": 1, "shortest_Å": 1.53, "mean_Å": 1.53}, "Ti": {"count": 3, "shortest_Å": 2.44, "mean_Å": 2.55}}, "charge_e": null, "moment_μB": 0.0, "atoms_near": "C 0.69 -0.15 -1.36; Al -2.12 -0.26 -0.01; Al 1.69 -1.47 0.13; Al 1.54 0.44 1.83; Ti -0.96 1.63 -1.54; Ti 1.74 1.59 -0.85; Ti -0.62 -1.63 -2.06; C 0.48 0.58 -2.63; C -0.82 1.27 2.68; Al -0.17 -2.70 1.82; C 0.39 1.94 2.63; C 0.22 3.26 -0.49; C 2.94 1.51 0.81; C 0.84 -3.32 0.17; Ti -1.24 2.89 1.37; C -2.63 -1.84 -1.27"}, "host_atoms_displaced_over_1_Å_at_the_start": {}, "rise_in_the_cell's_pressure_on_insertion_GPa": 0.42, "estimated_change_at_a_relaxed_volume_eV": {"solution_energy": 0.0, "barrier": 0.0}, "at_the_top": {"neighbours": {"Al": {"count": 3, "shortest_Å": 2.13, "mean_Å": 2.3}, "Ti": {"count": 3, "shortest_Å": 2.61, "mean_Å": 2.68}}, "charge_e": null, "moment_μB": 0.0, "atoms_near": "C -0.38 0.89 1.87; Al -1.92 -0.62 -0.70; C 0.82 -0.45 -1.98; Al 1.89 0.19 1.31; Al -0.07 -2.30 0.89; Al 1.89 -1.57 -0.69; Ti -0.74 1.30 -2.15; Ti 1.92 1.26 -1.42; Ti -0.90 2.48 0.61; C 0.72 1.76 2.06; C 0.47 2.98 -1.18; Ti -2.40 0.46 2.22; C 0.75 0.27 -3.24; Ti -0.36 -1.94 -2.77; C 3.24 1.25 0.20; C -3.44 -0.59 0.54"}, "moving_most_across_the_top": "the guest", "at_the_end": {"neighbours": {"Al": {"count": 1, "shortest_Å": 2.06, "mean_Å": 2.06}, "C": {"count": 2, "shortest_Å": 1.66, "mean_Å": 1.69}, "Ti": {"count": 4, "shortest_Å": 2.26, "mean_Å": 2.43}}, "charge_e": null, "moment_μB": 0.0}, "jump_Å": 2.34, "neighbours_left_behind": 5, "other_atoms_that_moved_over_1_Å": [], "band": [[0.0, 0.0], [0.1, -0.02], [0.3, 0.22], [0.8, 1.01], [1.3, 0.4], [1.3, 0.56], [1.5, 0.48], [1.9, 0.42], [2.2, 0.38], [2.3, 0.02]], "band's_warnings": ["neb_end_point"], "other_bands'_tops_eV": ["1.01", "1.01", "1.01", "1.01", "1.71 (unfinished)"], "moved_with_spin": false, "rise_in_the_cell's_pressure_from_start_to_top_GPa": -0.77}}, {"cell": 3, "solution_energy_eV": {"r²SCAN": 0.06, "PBEsol": -0.12, "RPBE": 0.04}, "barrier_eV": {"r²SCAN": 1.43, "PBEsol": 1.59, "RPBE": 1.41}, "top_over_the_element_eV": {"r²SCAN": 1.5, "PBEsol": 1.47, "RPBE": 1.45}, "end_over_start_eV": {"r²SCAN": 0.62, "PBEsol": 0.85, "RPBE": 0.73}, "log10_of_the_hop's_rate_per_s": {"100 °C": {"r²SCAN": -6.5, "PBEsol": -8.6, "RPBE": -6.2, "spread": 2.4}, "400 °C": {"r²SCAN": 2.4, "PBEsol": 1.2, "RPBE": 2.6, "spread": 1.4}}, "in_r²SCAN": {"start's_distance_from_the_void_Å": 0.7, "at_the_start": {"neighbours": {"C": {"count": 2, "shortest_Å": 1.59, "mean_Å": 1.62}, "Ti": {"count": 4, "shortest_Å": 2.3, "mean_Å": 2.44}}, "charge_e": 0.29, "volume_Å³": 8.6, "moment_μB": 0.0, "atoms_near": "C -1.00 0.15 -1.23; C -0.09 0.08 1.64; Ti 0.72 1.96 0.98; Ti -0.35 -2.05 1.22; Ti 0.23 -1.54 -1.96; Al -2.17 -1.18 -0.47; Ti 0.40 1.40 -2.10; Al 2.41 -0.16 -0.88; Al -1.92 1.77 -0.39; Al 1.85 -0.44 1.88; C -1.05 -0.48 2.68; C 1.58 -0.14 -2.80; Al 2.09 -2.68 -0.18; C -1.25 -3.13 -0.65"}, "host_atoms_displaced_over_1_Å_at_the_start": {}, "rise_in_the_cell's_pressure_on_insertion_GPa": 0.34, "estimated_change_at_a_relaxed_volume_eV": {"solution_energy": 0.0, "barrier": -0.01}, "at_the_top": {"neighbours": {"Al": {"count": 3, "shortest_Å": 2.05, "mean_Å": 2.13}, "Ti": {"count": 3, "shortest_Å": 2.25, "mean_Å": 2.35}}, "charge_e": null, "moment_μB": 0.0, "atoms_near": "Al 1.57 0.48 -1.24; Al 0.75 0.42 1.94; Al 1.07 -1.92 -0.26; Ti -0.78 -0.74 -1.97; Ti -1.43 -1.28 1.18; C -1.88 0.98 -1.19; Ti -0.69 2.28 0.89; C -1.38 0.65 2.14; C 0.55 0.60 -3.01; Ti -0.62 2.14 -2.28; Al -3.19 -0.24 -0.43; C -2.28 -2.44 -0.60; Ti 3.03 -0.75 1.43; Al 0.95 -2.63 2.12"}, "moving_most_across_the_top": "the guest", "at_the_end": {"neighbours": {"Al": {"count": 4, "shortest_Å": 2.1, "mean_Å": 2.18}, "Ti": {"count": 3, "shortest_Å": 2.38, "mean_Å": 2.54}}, "charge_e": null, "moment_μB": 0.0}, "jump_Å": 2.46, "neighbours_left_behind": 4, "other_atoms_that_moved_over_1_Å": ["Al 1.4"], "band": [[0.0, 0.0], [0.2, 0.24], [0.5, 0.51], [0.7, 0.46], [1.3, 1.48], [1.8, 1.26], [1.8, 1.14], [1.9, 1.21], [2.2, 1.15], [2.4, 0.87], [2.5, 0.7]], "other_bands'_tops_eV": ["1.75", "1.84", "1.85", "1.75 (unfinished)", "1.85 (unfinished)"], "moved_with_spin": false, "rise_in_the_cell's_pressure_from_start_to_top_GPa": 0.35}}], "run_times": ["a search for paths on the learned potential PET-MAD-S 1.6 (111 atoms): 3,844 s on 16 vCPUs (Intel Xeon).", "r²SCAN relaxations and elastic bands in our DFT code, for a guest in a void, 6 runs (111 atoms): 668 to 1,174 s each on 16 vCPUs (AMD EPYC 9755, Intel Xeon 6975P-C, Intel Xeon Platinum 8488C).", "searches for saddles and their ends with a learned potential, and not DFT, 6 runs (111 atoms): 34 to 171 s each on one shared H100.", "r²SCAN relaxations and elastic bands in our DFT code, for a guest in a void, 8 runs (111 atoms): 40 to 60 s each on one H100.", "a search for paths on the learned potential PET-MAD-S 1.6, 2 runs (111 atoms): 1,489 to 1,726 s each on 4 vCPUs (Intel Xeon).", "searches for lower electronic states, and single points in r²SCAN, PBEsol and RPBE, in our DFT code, 8 runs (110 to 111 atoms): 30 to 105 s each on one H100.", "r²SCAN relaxation of an element's crystal in our DFT code (12 atoms): 8 s on 8 vCPUs (AMD EPYC).", "PBEsol relaxation of an element's crystal in our DFT code (12 atoms): 7 s on 8 vCPUs (AMD EPYC).", "RPBE relaxation of an element's crystal in our DFT code (12 atoms): 7 s on 8 vCPUs (AMD EPYC).", "searches for lower electronic states, and single points in r²SCAN, PBEsol and RPBE, in our DFT code, 3 runs (110 atoms): 23 to 27 s each on one H200."]}